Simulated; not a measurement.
{"formula": "CoNi2InB", "space_group": "P4/mmm", "property": "optical response and colour of a metal", "method": {"name": "r²SCAN", "program": "dft", "known_error": "In our tests on 21 metals, its reflectance near 633 nm missed the measured one by 4 percentage points in the median, but by 19 to 28 in copper, TiN and AuAl₂, and in an earlier test by 38 in VN."}, "notes": ["The spectrum is that of independent particles, without local fields or spin–orbit coupling. The free electrons' damping isn't calculated, but taken as 0.1 eV. The transitions between bands are smeared by 0.1 eV, and their lifetimes, which would smooth peaks and dips, are left out.", "A reflectance is a flat surface's at normal incidence, and the colour is that of its mirror reflection in daylight. They and ε are means over polarisations. The film is free-standing and has that mean ε, and the sunlight is AM1.5G. The sphere is far smaller than the wavelength, and a value for a range is a mean over photon energy.", "These are the figures of the magnetic order that is given, and can change much with that order. The plasma energy and colour can be far off if the moments are false.", "The lowest plasmon is taken as the first energy at which ε₁ rises through zero with an ε₂ under 2, or under 5 if that zero is sharp. The strongest peak of energy loss can lie far higher. Over 8 eV ε₁ often grazes zero, so the plasmon can be many eV wide, and another zero could have counted. Its energy hasn't been tested against measurement.", "The remaining notes are on the crystal's structure and ground state.", "r²SCAN puts the magnetic metals Cr, Fe and Co too low in energy beside many of their compounds, so one that has been made can seem unstable, most of all where that element is among its competing phases.", "r²SCAN can give a metal moments that are too large, or that the real one lacks, and can choose the wrong order."], "values": {"unscreened_plasma_energy_of_free_electrons_eV": 3.32, "least_unscreened_plasma_energy_over_polarisations_eV": 2.55, "polarisation_of_plasmon_and_onset": "across c", "lowest_plasmon_eV": 15.42, "interband_onset_eV": null, "reflectance_percent": {"450 nm": 44, "550 nm": 45, "633 nm": 51, "650 nm": 52}, "permittivity_at_633_nm": {"ε1": -1.8, "ε2": 14}, "interband_ε2": {"0.5 eV": 43, "0.75 eV": 49, "1 eV": 42, "1.25 eV": 31, "1.5 eV": 17, "2 eV": 14, "3 eV": 7.3, "5 eV": 10}, "plasmonic_quality_−ε1/ε2_at_633_nm": 0.12, "colour_CIELAB": {"L*": 74, "a*": 1, "b*": 3, "C*": 3}, "sunlight_absorbed_by_an_opaque_piece_percent": 46, "daylight_through_a_10_nm_film_percent": 33, "width_of_hyperbolic_range_eV": 0.0, "absorption_of_a_small_sphere_in_water_um2_per_um3": {"400 to 700 nm": 21, "700 to 1350 nm": 6.3}, "mean_interband_ε2_from_800_to_2500_nm": 37}, "structure": {"cell": {"a": 3.885, "c": 3.852}, "sites": [["Co", "1a", 0, 0, 0], ["Ni", "2e", 0, 0.5, 0.5], ["In", "1c", 0.5, 0.5, 0], ["B", "1b", 0, 0, 0.5]], "relaxed_in": "r²SCAN", "starting_structure": "a calculated one from the Alexandria database"}, "ground_state": {"method": "r²SCAN", "program": "dft", "energy_above_hull_meV_per_atom": 107, "magnetic_order": "antiferromagnetic"}, "notes_on_the_results": {"notes": ["The free electrons' plasma energy is 3.32 eV (3.6 across c and 2.5 along c). The plasmon is given for light polarised across c, where the crystal conducts best. That polarisation's ε₁ first rises through zero at 0.64 eV, but with an ε₂ of 52 that is too damped to count as a plasmon. The lowest zero that is sharp, or has little loss, is the plasmon at 15.42 eV.", "Up to 8 eV, the mean ε₂ of the transitions between bands has local peaks of 52 at 0.8 eV and 11 at 4.7 eV. For light polarised across c, the ε₂ of the transitions between bands is already over 1 at 0.3 eV, the lowest energy that is looked at, so no onset is given. A clear window, in which it stays under 1 just above the plasmon, is looked for only where the plasmon lies under 5 eV.", "At 633 nm, depending on the polarisation, it reflects 50% across c and 53% along c, a contrast of 3 points.", "Between 0.5 and 5 eV, a small sphere of it in water absorbs with its most prominent peak at 2.88 eV, where its cross-section for each volume is 33 μm² per μm³ and ε is −0.04 + 7.5i. By 5 eV that cross-section has risen further, to 40. The sphere's plasmon needs ε₁ near −3.5 and a small ε₂.", "From 0.83 eV to 1.18 eV, ε₁ is negative for one polarisation and positive for another, and that is the widest of several such stretches. But to count as hyperbolic it has to be larger in size than ε₂ in both, and no such range is 0.05 eV wide. Within that stretch it comes nearest at 0.91 eV, where ε is −8.9 + 51i across c and 9.5 + 51i along c."]}, "run_times": {"this_property": ["r²SCAN single point with independent-particle optics (10 atoms, 9×9×9 k-mesh, 140 bands, k·p interpolation between the k-points, spin-polarised): 3.8 min on 4 vCPUs (Intel Xeon)."]}}